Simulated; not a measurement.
{"material": "amorphous SiO₂/largely crystalline HfO₂ with an oxide layer of 75% Lu and 25% Zr", "family": "dipole layers between amorphous silica and largely crystalline hafnia", "design": {"dopant": "Lu", "codopant": "Zr", "share": 25}, "added_cations_1e14_per_cm2": {"Lu": 5.44, "Zr": 1.81}, "method": "Learned potentials made this structure. NEP89 quenched the two films, and PET-MAD relaxed them, and then, with every mass set to 25 u, melted the middle of the stack at 5000 K, held it at 3200 K for 4.5 ps, cooled it to 1400 K in 9 ps and then to 100 K, and relaxed it. r²SCAN at 500 eV (PAW, Γ point, dipole correction) then relaxed it for up to 12 steps, towards 0.12 eV/Å. Atoms tagged 0 stayed where the potentials put them, and those tagged 2 moved as one body. The undoped stacks' and crystalline oxides' values were calculated beforehand in the DFT code, with the same PAW files. A threshold shift is the vacuum step of a blank, which is the same stack with a layer of HfO₂, less this stack's.", "check_against_measurements": "This method missed its check: for six elements, differences between mean shifts were 0.32 V off, where 0.25 was allowed and predicting no change gives 0.44. That supports a large change's direction, and not its size. The other quantities are unchecked. No measured shift was compared for Lu. No measured shift was compared for Zr.", "limits": "There is no silicon channel, gate metal or fixed charge, and the layer was put at the interface by hand. The potentials have no explicit long-range electrostatics. PET-MAD's energies favour large dipoles more than r²SCAN's do, so it probably exaggerates differences between layers. The slab's free faces can set its gap. The melt's height is fixed by an assumed volume for each oxide, which the added thickness mostly repeats.", "note": "This is one small glass. Its step scatters from glass to glass by 0.6 to 1.2 V, depending on the layer, so only the mean of many is a prediction. A state's shares are as the DFT code divides it among the atoms, and another division would give other shares.", "zero_of_the_shifts": "The blank only adds HfO₂ to HfO₂, which should shift nothing, yet its vacuum step lies 0.26 ± 0.05 V from that of the stack with no layer, for an unknown cause. So the zero of these shifts is unsure by about that much, and those from the blank were mostly more negative than the measured ones. This layer's mean shift is negative from the blank and positive from the stack with no layer, so the calculation doesn't show which way it moves a threshold.", "threshold_shift_of_all_cells_V": {"mean": -0.255, "standard_error": 0.071, "cells": 127, "mean_from_the_stack_with_no_layer": 0.009}, "r2SCAN": {"vacuum_step_hafnia_less_silica_eV": -1.629, "slab_gap_eV": 4.443, "highest_filled_state_shares": {"O": 0.96, "Si": 0.0, "Hf": 0.04, "Lu": 0.0, "Zr": 0.0}, "lowest_empty_state_shares": {"O": 0.39, "Si": 0.0, "Hf": 0.59, "Lu": 0.01, "Zr": 0.01}, "threshold_shift_V": 0.339, "largest_force_left_eV_per_angstrom": 0.09, "dopants": {"Lu": {"effective_coordination_number": 5.01, "oxygen_bond_angstrom": 2.205, "share_of_its_oxygens_on_Si": 0.52, "share_of_its_oxygens_on_Hf": 0.48}, "Zr": {"effective_coordination_number": 4.46, "oxygen_bond_angstrom": 2.047, "share_of_its_oxygens_on_Si": 0.4, "share_of_its_oxygens_on_Hf": 0.5}}, "Si_O_Si_bridges": 39, "oxygens_on_one_Si": 18, "O_O_bonds": 0}, "structure_from_the_learned_potentials": {"cell_angstrom": [10.5, 10.5, 29.0], "elements": "O Si O Si O O O Si Si Si Si O O O O O O O Si O O O O O O O O Si Si O O O Si Si Si Si O O O O O Si O Si Si O O Si O O O Si Si Si O O Si O O O O O O O O O O Si Si O O Si O O O Hf Hf O O O O Hf Hf O O Hf O O O Hf Hf O Hf O O O O O O Hf Hf Hf O Hf Hf O O O O O O O O O Hf Hf Hf O O O O Hf Hf O O O Hf O O Hf O Hf Hf O Hf O O O O Hf O O O O O Lu O O Lu Zr Lu O Lu O O O O Lu O O O Zr Lu O O", "tags": "000111001000100001110011001000101100001100001110000111111100111110111110122111221122221221111121112222111211111111122221222222111121212122122222111111111111111111111", "positions_angstrom": [[5.39, 8.342, 5.798], [2.246, 3.444, 5.882], [2.34, 6.485, 7.866], [1.938, 8.877, 11.6], [8.779, 4.746, 10.721], [7.599, 8.884, 15.545], [1.194, 2.421, 5.164], [0.856, 8.887, 6.38], [7.323, 4.495, 9.968], [4.861, 2.137, 6.496], [2.404, 6.354, 6.237], [0.125, 1.775, 7.489], [8.71, 7.26, 12.427], [1.341, 10.381, 5.943], [5.27, 7.155, 8.114], [6.27, 3.005, 6.508], [5.158, 4.375, 8.357], [3.972, 2.903, 10.507], [1.078, 1.439, 11.177], [5.919, 6.966, 12.702], [3.773, 2.955, 5.589], [7.704, 4.504, 8.392], [8.87, 9.741, 12.724], [3.834, 6.157, 11.22], [3.962, 6.274, 5.868], [1.108, 8.76, 7.978], [2.298, 8.173, 10.163], [6.443, 4.4, 7.361], [5.823, 9.786, 6.412], [7.312, 9.922, 5.823], [7.491, 0.098, 10.319], [1.628, 7.661, 5.642], [4.932, 2.834, 16.487], [5.7, 1.628, 13.719], [0.986, 2.712, 8.469], [5.941, 8.342, 8.969], [6.418, 5.698, 6.369], [5.719, 9.681, 8.04], [1.668, 10.445, 11.464], [0.603, 8.12, 12.146], [4.353, 1.982, 8.047], [0.433, 1.247, 5.986], [5.031, 0.62, 5.938], [8.786, 10.09, 6.375], [9.562, 8.522, 11.869], [5.372, 8.21, 10.468], [2.92, 8.535, 12.854], [1.553, 7.498, 8.879], [9.752, 8.802, 6.112], [9.444, 0.815, 5.524], [1.853, 4.984, 5.547], [3.546, 2.723, 12.082], [10.375, 5.094, 10.194], [5.303, 6.745, 11.214], [10.034, 1.652, 11.461], [1.966, 2.428, 12.12], [6.094, 8.732, 16.208], [6.571, 2.907, 13.18], [0.121, 3.906, 9.116], [8.699, 10.322, 7.991], [7.548, 8.215, 9.046], [6.354, 5.634, 10.572], [4.333, 1.51, 12.826], [0.332, 6.502, 9.479], [1.528, 1.775, 9.647], [2.088, 3.343, 7.481], [0.551, 5.104, 11.69], [8.354, 9.605, 9.406], [4.961, 2.996, 9.255], [6.495, 3.034, 10.061], [6.592, 0.322, 13.382], [5.295, 6.881, 6.512], [6.131, 7.494, 20.133], [7.853, 0.52, 23.832], [7.525, 9.27, 22.018], [5.302, 5.647, 19.675], [4.077, 6.029, 16.265], [0.955, 7.522, 20.218], [10.294, 0.524, 23.781], [4.996, 9.276, 21.822], [2.87, 7.653, 16.392], [2.34, 4.301, 18.342], [1.162, 4.02, 22.307], [2.602, 4.018, 23.834], [5.043, 7.524, 23.78], [8.999, 5.77, 23.407], [3.854, 5.892, 18.343], [7.853, 4.02, 23.836], [2.276, 2.27, 22.019], [10.317, 2.497, 19.696], [7.788, 6.054, 16.408], [1.022, 2.674, 17.963], [7.563, 3.59, 18.546], [6.287, 0.514, 20.121], [2.603, 0.519, 23.833], [5.844, 2.516, 17.861], [8.715, 9.765, 18.536], [9.451, 7.104, 16.624], [7.525, 2.271, 22.02], [3.747, 5.769, 23.408], [3.748, 9.268, 23.407], [6.412, 4.021, 22.308], [9.021, 4.218, 19.799], [10.099, 6.0, 19.767], [10.351, 9.167, 19.67], [2.275, 9.27, 22.019], [2.289, 5.07, 16.342], [3.804, 3.82, 19.702], [0.722, 5.731, 18.103], [1.081, 4.089, 20.141], [7.75, 5.671, 14.454], [6.288, 3.872, 20.189], [6.006, 9.331, 17.695], [3.953, 6.215, 14.317], [4.737, 2.035, 19.671], [1.162, 0.52, 22.308], [8.999, 2.27, 23.409], [10.294, 4.025, 23.777], [10.248, 2.277, 21.823], [5.95, 7.08, 16.354], [7.854, 7.52, 23.833], [1.163, 7.52, 22.305], [8.998, 9.27, 23.408], [2.603, 7.518, 23.831], [10.247, 9.279, 21.822], [10.246, 5.778, 21.822], [6.975, 9.243, 19.4], [3.294, 0.922, 19.027], [0.882, 9.442, 17.96], [0.965, 6.727, 16.202], [2.275, 5.768, 22.019], [1.873, 0.707, 17.561], [6.412, 7.52, 22.307], [8.907, 7.581, 19.706], [6.412, 0.519, 22.307], [2.818, 0.176, 15.954], [7.526, 5.769, 22.021], [10.294, 7.525, 23.778], [6.787, 5.503, 18.253], [3.748, 2.269, 23.409], [4.998, 2.275, 21.825], [5.043, 4.024, 23.78], [5.044, 0.521, 23.779], [4.996, 5.778, 21.824], [8.932, 2.124, 18.292], [9.685, 9.465, 16.428], [5.334, 4.332, 15.872], [0.662, 6.012, 14.316], [10.003, 2.823, 16.261], [9.605, 5.258, 13.331], [5.719, 4.942, 13.693], [5.04, 9.094, 15.05], [2.507, 5.872, 12.77], [0.071, 0.852, 16.244], [0.565, 0.615, 20.075], [8.427, 4.213, 16.794], [0.851, 8.598, 15.283], [7.058, 8.682, 13.42], [9.744, 3.605, 14.284], [3.801, 4.072, 12.921], [9.596, 9.026, 10.304], [2.891, 9.043, 14.912], [8.088, 1.178, 11.947], [3.438, 2.849, 17.082], [5.316, 1.788, 15.309]]}, "structure_after_r2SCAN": {"cell_angstrom": [10.5, 10.5, 29.0], "elements": "O Si O Si O O O Si Si Si Si O O O O O O O Si O O O O O O O O Si Si O O O Si Si Si Si O O O O O Si O Si Si O O Si O O O Si Si Si O O Si O O O O O O O O O O Si Si O O Si O O O Hf Hf O O O O Hf Hf O O Hf O O O Hf Hf O Hf O O O O O O Hf Hf Hf O Hf Hf O O O O O O O O O Hf Hf Hf O O O O Hf Hf O O O Hf O O Hf O Hf Hf O Hf O O O O Hf O O O O O Lu O O Lu Zr Lu O Lu O O O O Lu O O O Zr Lu O O", "tags": "000111001000100001110011001000101100001100001110000111111100111110111110122111221122221221111121112222111211111111122221222222111121212122122222111111111111111111111", "positions_angstrom": [[5.39, 8.342, 5.798], [2.246, 3.444, 5.882], [2.34, 6.485, 7.866], [1.989, 8.85, 11.55], [8.782, 4.732, 10.714], [7.64, 8.792, 15.386], [1.194, 2.421, 5.164], [0.856, 8.887, 6.38], [7.32, 4.464, 9.958], [4.861, 2.137, 6.496], [2.404, 6.354, 6.237], [0.125, 1.775, 7.489], [8.746, 7.248, 12.353], [1.341, 10.381, 5.943], [5.27, 7.155, 8.114], [6.27, 3.005, 6.508], [5.158, 4.375, 8.357], [3.95, 2.928, 10.469], [1.106, 1.393, 11.108], [5.933, 6.915, 12.647], [3.773, 2.955, 5.589], [7.704, 4.504, 8.392], [8.954, 9.732, 12.704], [3.84, 6.099, 11.165], [3.962, 6.274, 5.868], [1.108, 8.76, 7.978], [2.35, 8.14, 10.128], [6.443, 4.4, 7.361], [5.823, 9.786, 6.412], [7.312, 9.922, 5.823], [7.505, 0.045, 10.323], [1.628, 7.661, 5.642], [5.0, 2.75, 16.309], [5.699, 1.553, 13.562], [0.986, 2.712, 8.469], [5.941, 8.342, 8.969], [6.418, 5.698, 6.369], [5.719, 9.681, 8.04], [1.691, 10.408, 11.396], [0.657, 8.093, 12.104], [4.353, 1.982, 8.047], [0.433, 1.247, 5.986], [5.031, 0.62, 5.938], [8.786, 10.09, 6.375], [9.619, 8.512, 11.835], [5.379, 8.196, 10.468], [3.008, 8.509, 12.754], [1.553, 7.498, 8.879], [9.752, 8.802, 6.112], [9.444, 0.815, 5.524], [1.853, 4.984, 5.547], [3.532, 2.662, 12.025], [10.372, 5.106, 10.152], [5.295, 6.713, 11.174], [10.057, 1.611, 11.317], [1.954, 2.369, 12.098], [6.142, 8.609, 16.047], [6.566, 2.84, 13.04], [0.121, 3.906, 9.116], [8.699, 10.322, 7.991], [7.55, 8.195, 9.036], [6.353, 5.595, 10.557], [4.34, 1.413, 12.671], [0.307, 6.52, 9.453], [1.588, 1.766, 9.605], [2.088, 3.343, 7.481], [0.579, 5.072, 11.616], [8.372, 9.575, 9.392], [4.959, 2.992, 9.238], [6.494, 3.005, 10.032], [6.613, 0.267, 13.26], [5.295, 6.881, 6.512], [6.211, 7.321, 19.91], [7.946, 0.35, 23.59], [7.618, 9.1, 21.777], [5.379, 5.483, 19.459], [4.12, 5.942, 16.125], [1.009, 7.35, 19.976], [10.387, 0.355, 23.54], [5.09, 9.106, 21.581], [2.918, 7.55, 16.289], [2.424, 4.152, 18.15], [1.256, 3.85, 22.066], [2.695, 3.849, 23.592], [5.137, 7.355, 23.539], [9.092, 5.6, 23.166], [3.897, 5.764, 18.185], [7.946, 3.85, 23.595], [2.369, 2.1, 21.778], [10.393, 2.343, 19.455], [7.847, 5.939, 16.241], [1.097, 2.52, 17.738], [7.658, 3.444, 18.314], [6.38, 0.368, 19.899], [2.696, 0.349, 23.592], [5.942, 2.38, 17.638], [8.778, 9.603, 18.318], [9.496, 6.994, 16.473], [7.618, 2.101, 21.779], [3.841, 5.599, 23.167], [3.842, 9.098, 23.166], [6.506, 3.852, 22.067], [9.105, 4.045, 19.592], [10.135, 5.847, 19.549], [10.414, 8.998, 19.431], [2.368, 9.1, 21.778], [2.352, 4.957, 16.167], [3.91, 3.669, 19.495], [0.754, 5.551, 17.903], [1.172, 3.912, 19.918], [7.787, 5.536, 14.297], [6.389, 3.708, 19.957], [6.048, 9.191, 17.537], [3.969, 6.172, 14.194], [4.836, 1.881, 19.44], [1.255, 0.35, 22.067], [9.092, 2.101, 23.168], [10.387, 3.855, 23.536], [10.341, 2.107, 21.582], [6.01, 6.962, 16.179], [7.947, 7.35, 23.592], [1.256, 7.35, 22.064], [9.092, 9.1, 23.166], [2.696, 7.349, 23.59], [10.34, 9.109, 21.58], [10.34, 5.609, 21.581], [7.056, 9.075, 19.21], [3.378, 0.782, 18.816], [0.936, 9.228, 17.726], [1.022, 6.603, 16.072], [2.368, 5.599, 21.778], [1.893, 0.529, 17.426], [6.506, 7.35, 22.066], [8.947, 7.423, 19.497], [6.505, 0.35, 22.066], [2.851, 0.08, 15.816], [7.619, 5.599, 21.78], [10.387, 7.355, 23.537], [6.859, 5.353, 18.034], [3.841, 2.099, 23.168], [5.091, 2.106, 21.584], [5.136, 3.854, 23.539], [5.137, 0.352, 23.538], [5.09, 5.609, 21.582], [9.005, 1.971, 18.062], [9.723, 9.318, 16.191], [5.406, 4.243, 15.702], [0.641, 5.833, 14.232], [10.1, 2.694, 16.01], [9.58, 5.152, 13.195], [5.744, 4.877, 13.554], [5.086, 8.999, 14.906], [2.505, 5.762, 12.704], [0.118, 0.707, 16.056], [0.658, 0.448, 19.794], [8.565, 4.118, 16.602], [0.914, 8.45, 15.089], [7.073, 8.648, 13.268], [9.693, 3.419, 14.014], [3.8, 3.979, 12.902], [9.63, 9.005, 10.266], [2.946, 8.934, 14.798], [8.137, 1.178, 11.909], [3.524, 2.781, 16.919], [5.328, 1.686, 15.142]]}, "run_times": ["melt and quench of 2 cells with the learned potential PET-MAD, 64 runs (165 atoms): 2,137 to 4,841 s each on 4 vCPUs (AMD EPYC, Intel Xeon).", "r²SCAN relaxation, 127 runs (165 atoms): 140 to 736 s each on 16 vCPUs (AMD EPYC, Intel Xeon).", "HSE06 single point, 4 runs (165 atoms): 404 to 910 s each on 16 vCPUs (AMD EPYC, Intel Xeon)."]}